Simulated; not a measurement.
{"formula": "Bi4Si3O12", "space_group": "I-43d", "property": "relaxed structure and ground state", "method": {"name": "PBEsol", "program": "dft", "in_general": "The crystal is relaxed with density functional theory in a plane-wave PAW code, using PBEsol, a GGA functional, with spin. DFT starts from a learned potential's guess (PET-MAD or PET-OMat) where that lies near the starting structure, and from the starting structure too where the guess goes far. A few collinear magnetic orders are tried wherever a moment survives, and the relaxation keeps the starting symmetry unless such an order lowers it. All this is at 0 K, for perfectly ordered crystals, without zero-point energy, spin–orbit coupling, a Hubbard U or long-range dispersion forces.", "caveats": ["Spin–orbit coupling, which is left out, may narrow this gap. In our tests on 266 insulators with bismuth, pooled over methods from PBE and r²SCAN to hybrids and G₀W₀, it took 0.45 eV off the gap in the median, and up to 1.7."]}, "values": {"volume_Å3_per_atom": 14.3, "density_g_per_cm3": 6.8, "formation_energy_eV_per_atom": -2.072, "band_gap_eV": 3.98, "least_direct_gap_eV": 4.02, "magnetic_order": "none"}, "structure": {"cell": {"a": 10.281}, "sites": [["Bi", "16c", 0.0823, 0.0823, 0.0823], ["Si", "12a", 0.375, 0, 0.25], ["O", "48e", 0.0386, 0.1194, 0.6893]], "relaxed_in": "PBEsol", "starting_structure": "a measured one from the Crystallography Open Database", "before_relaxation": {"space_group": "I-43d", "cell": {"a": 10.287}, "sites": [["Bi", "16c", 0.0849, 0.0849, 0.0849], ["Si", "12a", 0.375, 0, 0.25], ["O", "48e", 0.0389, 0.119, 0.691]]}}, "measured": ["Measured at an unlisted temperature: a = 10.287 Å (Zeitschrift für Kristallographie 212, 48, 1997; COD 9011510). The relaxed volume is 0.2% smaller. In the measured cell, the relaxed fractional coordinates put every atom within 0.05 Å of its measured place."], "notes_on_the_results": {"notes": ["Relaxed Bi₄Si₃O₁₂: space group I-43d, 38 atoms in the primitive cell, 14.30 Å³ per atom, 6.80 g/cm³", "Neighbours: Bi has 6 O (3 at 2.19 and 3 at 2.57 Å). Si has 4 O at 1.64 Å [SiO₄ tetrahedron, angles 107 to 114°]. O has 1 Si at 1.64 Å and 2 Bi at 2.19 and 2.57 Å. The shortest Bi–Si distance is 3.55 Å and Bi–Bi 3.84 Å.", "Formation energy: −2.072 eV per atom, from rhombohedral Bi (space group R-3m), Si (space group Fd-3m) and O₂ molecules.", "Magnetism: no moments survive from a start with parallel spins.", "Band gap (PBEsol): 3.98 eV, indirect, from H to a point near k = (0.73, 0.07, 0). At their nearest, the two edges' k-points lie 0.17 Å⁻¹ apart. The least direct gap is 4.02 eV, at a point near k = (0.8, 0, 0). Spin–orbit coupling, which is left out, may narrow this gap. In our tests on 266 insulators with bismuth, pooled over methods from PBE and r²SCAN to hybrids and G₀W₀, it took 0.45 eV off the gap in the median, and up to 1.7. Here k is in the reciprocal axes of the conventional cell."]}, "run_times": {"this_calculation": ["The learned potential PET-MAD, first guess at the structure, which DFT may not use (38 atoms): 10 s on 4 vCPUs (AMD EPYC).", "PBEsol single point, 2 runs (38 atoms): 21 s (5×5×5 k-mesh) and 31 s (3×3×3 k-mesh, spin-polarised) on 4 vCPUs (AMD EPYC).", "PBEsol relaxation (38 atoms, 3×3×3 k-mesh, 7 steps): 87 s on 4 vCPUs (AMD EPYC).", "PBEsol single point with band energies, 2 runs (38 atoms, 3×3×3 k-mesh, bands at 22 k-points): 16 to 18 s each on 16 vCPUs (AMD EPYC).", "PBEsol single point with band energies (38 atoms, 3×3×3 k-mesh, bands at 11 k-points): 44 s on 4 vCPUs (AMD EPYC).", "Together these used 22 vCPU-minutes."]}}